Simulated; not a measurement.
{"formula": "Ti6CrIr5", "space_group": "Cmmm", "property": "Mössbauer parameters", "of": {"nucleus": "193Ir"}, "method": {"name": "r²SCAN", "program": "dft", "known_error": "These runs use's own PAW data, which differ from the ground state's."}, "notes": ["Spin–orbit coupling is left out, which can move the gradients at and beside Ir. In our tests it moved some heavy elements' by next to nothing, and Bi's in Bi₂Se₃ by over half.", "The remaining notes are on the crystal's structure and ground state.", "r²SCAN puts the magnetic metals Cr, Fe and Co too low in energy beside many of their compounds, so one that has been made can seem unstable, most of all where that element is among its competing phases."], "caution": "Some of these results are doubtful; see the notes after them.", "values": {"sites": {"Ir1": {"isomer_shift_mm_per_s": 1.36, "quadrupole_splitting_mm_per_s": -1.07, "Vzz_1e21_V_per_m2": -6.94, "asymmetry": 0.05, "Vzz_axis": "along c"}, "Ir2": {"isomer_shift_mm_per_s": 1.87, "quadrupole_splitting_mm_per_s": 2.3, "Vzz_1e21_V_per_m2": 14.9, "asymmetry": 0.06, "Vzz_axis": "along c"}, "Ir3": {"isomer_shift_mm_per_s": 1.17, "quadrupole_splitting_mm_per_s": 0.5, "Vzz_1e21_V_per_m2": 3.23, "asymmetry": 0.11, "Vzz_axis": "along c"}}, "mean_isomer_shift_mm_per_s": 1.49}, "structure": {"cell": {"a": 4.258, "b": 12.785, "c": 6.443}, "sites": [["Ti", "4k", 0, 0, 0.2393], ["Ti", "8n", 0, 0.3358, 0.2446], ["Cr", "2b", 0.5, 0, 0], ["Ir", "2c", 0.5, 0, 0.5], ["Ir", "4i", 0, 0.1672, 0], ["Ir", "4j", 0, 0.1672, 0.5]], "relaxed_in": "r²SCAN", "starting_structure": "a calculated one from the Alexandria database"}, "ground_state": {"method": "r²SCAN", "program": "dft", "energy_above_hull_meV_per_atom": 18, "magnetic_order": "none"}, "notes_on_the_results": {"notes": ["The parameters are for atoms at rest. Velocities are for the γ ray of 73 keV. The splitting has the sign of eQVzz, for the ground level's tabulated quadrupole moment Q of +751 mb (Stone, IAEA, INDC(NDS)-0833, 2021). A site's number counts its element's sites in the structure's order.", "At Ir3, a coarser mesh of k-points changes the quadrupole splitting by 0.03 mm/s.", "By Löwdin's projections in the DFT code, Ir1's d orbitals hold 7.96 electrons, and dxy + dx²−y² − (dxz + dyz)/2 − dz² is +0.02, with z along the axis of Vzz; Ir2's d orbitals hold 7.97 electrons, and dxy + dx²−y² − (dxz + dyz)/2 − dz² is −0.10, with z along the axis of Vzz; Ir3's d orbitals hold 8.03 electrons, and dxy + dx²−y² − (dxz + dyz)/2 − dz² is −0.09, with z along the axis of Vzz. These counts move charge from anions to cations, so they compare only between sites with like neighbours, and to about 0.03 electron. A positive imbalance makes Vzz more positive, but uneven p orbitals, which aren't counted, often outweigh it.", "The isomer shift is against Ir metal, from the density at the nucleus by a straight line that is fitted to the measured shifts of 7 sites. So few sites make the known error itself unsure, and five of them are complex ions, which we calculated in salts of our own choice."]}, "run_times": {"this_property": ["r²SCAN single point with electric field gradients (12 atoms, 1,050 k-points): 74 s on 4 vCPUs (Intel Xeon).", "r²SCAN single point with electric field gradients on a coarser k-mesh as a check (12 atoms, 480 k-points): 43 s on 4 vCPUs (Intel Xeon).", "r²SCAN single point (12 atoms, 480 k-points): 55 s on 4 vCPUs (AMD EPYC).", "Together these used 11 vCPU-minutes."]}}